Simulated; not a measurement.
{"formula": "BaSrSeS", "space_group": "R3m", "property": "second-order optical susceptibility", "method": {"name": "r²SCAN perturbation theory to third order, for the electrons at low frequency with the ions held, on the structure from r²SCAN+rVV10", "program": "The DFT code, with our own scripts for the figures over directions", "known_error": "In our tests on 17 crystals with gaps over 1.5 eV in r²SCAN, a main entry was typically 15% from the one measured with infrared light and at worst 3 times it, in NaNO₂, and small entries were far rougher."}, "notes": ["The response has local fields but no excitons, and keeps r²SCAN's own gap, which is about 2.6 eV on its k-mesh, though a mesh can miss the band edges.", "d is half of χ⁽²⁾, in Voigt's notation with x along a and z along c. Symmetry, and Kleinman's at low frequency, gives the entries that aren't listed, and all change sign in the inverted crystal.", "A powder's d is Kurtz and Perry's root mean square over orientations, which ignores phase matching. The largest d is a size, without its sign.", "Miller's ratio is the powder's d over the cube of the mean linear susceptibility.", "The remaining notes are on the crystal's structure and ground state.", "The gap in r²SCAN+rVV10 is typically 20 to 30% too narrow, by our tests."], "structure": {"cell": {"a": 4.46, "c": 21.925}, "sites": [["Ba", "3a", 0, 0, 0], ["Sr", "3a", 0, 0, 0.4946], ["Se", "3a", 0, 0, 0.2424], ["S", "3a", 0, 0, 0.7516]], "relaxed_in": "r²SCAN+rVV10", "starting_structure": "a calculated one from the Alexandria database"}, "values": {"powder_d_pm_per_V": 0.5, "largest_d_with_pump_and_harmonic_polarised_alike_pm_per_V": 0.99, "light_polarised_for_that_d": "along c", "d_pm_per_V": {"d33": 0.99, "d22": 0.4, "d31": -0.21}, "refractive_indices_for_light_polarised": {"across c": 2.144, "along c": 2.145}, "miller_ratio_pm_per_V": 0.011}, "ground_state": {"method": "r²SCAN+rVV10", "program": "dft", "energy_above_hull_meV_per_atom": 29, "magnetic_order": "none"}, "run_times": {"this_property": ["r²SCAN DFPT Raman tensors and χ⁽²⁾ with their ground state (4 atoms, 5×5×5 k-mesh, 7×7×7 k-mesh for the density and further k-points of its own for the field's response): 59 s on 16 vCPUs (Intel Xeon)."]}}